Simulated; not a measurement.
{"formula": "NiPt2", "space_group": "I4_1/amd", "property": "relaxed structure and formation energy", "method": {"name": "r²SCAN", "program": "dft", "known_error": "On magnetic metals in our tests, it missed measured formation enthalpies by 0.08 eV per atom and volumes by 2% on average. Its competing phases and elements may have used any of our builds. Put on one zero, their energies agreed within 0.13 meV per atom in nine of ten, but about one magnetic run in fifty ended in another state."}, "notes": ["A learned potential took the relaxation's first steps, and DFT finished it. No distortion of lower symmetry was looked for, except any that an order of spins or orbitals brings, so the crystal may be unstable against one.", "The values with spin–orbit coupling rest on a further run, with no atom moved and the spins started along c. All the others leave it out.", "The hull is built from a list of measured and predicted phases of these elements, in the same method. Most of those were relaxed by a learned potential and then loosely by DFT, which in a few left the potential's cell as it was.", "In our tests the cohesive energies of 22 transition metals missed by 0.4 eV per atom on average, and a compound carries its elements' errors in proportion.", "The states at the Fermi level are averaged over about 0.1 eV.", "A label such as Pt1 counts that element's sites, in the structure's order.", "The formation energy is relative to ferromagnetic fcc Ni and fcc Pt.", "r²SCAN can give a metal moments that are too large, or that the real one lacks, and can choose the wrong order."], "values": {"formation_energy_eV_per_atom": -0.08, "energy_above_hull_meV_per_atom": 45, "cohesive_energy_eV_per_atom": 5.42, "band_gap_eV": 0.0, "states_at_fermi_level_per_eV_per_atom": 1.2, "unenhanced_sommerfeld_coefficient_mJ_per_K2_per_mol_of_atoms": 2.82, "density_g_per_cm3": 17.81, "volume_Å3_per_atom": 13.95, "magnetic_order": "ferromagnetic", "kind_of_order_is_decided_in_this_method": true, "net_moment_μB_per_formula_unit": 1.6, "formation_energy_with_spin_orbit_eV_per_atom": -0.072, "band_gap_with_spin_orbit_eV": 0.0, "states_at_fermi_level_with_spin_orbit_per_eV_per_atom": 1.25, "dimensions_of_bonding": 3, "is_polar": false, "nearest_neighbours_Å": {"Pt–Pt": 2.64, "Ni–Pt": 2.65}, "neighbours": {"Ni": "10 Pt (2 at 2.65, 4 at 2.69 and 4 at 2.73 Å) and 2 Ni at 2.66 Å [cuboctahedron]", "Pt1": "8 Pt (4 at 2.69 and 4 at 2.74 Å) and 4 Ni at 2.73 Å [cuboctahedron]", "Pt2": "8 Pt (4 at 2.69 and 4 at 2.74 Å) and 4 Ni at 2.73 Å [cuboctahedron]", "Pt3": "6 Pt (2 at 2.64 and 4 at 2.74 Å) and 6 Ni (2 at 2.65 and 4 at 2.69 Å) [cuboctahedron]"}, "lowest_mixture_of_other_formulas": [{"formula": "Ni3Pt5", "space_group": "P4/mmm", "share_of_atoms": 0.727, "formation_energy_eV_per_atom": -0.125, "structure_is_from": "Alexandria"}, {"formula": "Ni2Pt7", "space_group": "P-31m", "share_of_atoms": 0.273, "formation_energy_eV_per_atom": -0.093, "structure_is_from": "Alexandria"}], "energy_above_that_mixture_meV_per_atom": 36}, "structure": {"origin_choice": 2, "cell": {"a": 3.809, "c": 23.081}, "sites": [["Ni", "8e", 0, 0.25, 0.0401], ["Pt", "4a", 0, 0.75, 0.125], ["Pt", "4b", 0, 0.25, 0.375], ["Pt", "8e", 0, 0.25, 0.2103]], "relaxed_in": "r²SCAN", "before_relaxation": {"source": "a calculated one from the Alexandria database", "space_group": "I4_1/amd", "origin_choice": 2, "cell": {"a": 3.843, "c": 23.241}, "sites": [["Ni", "8e", 0, 0.25, 0.0404], ["Pt", "4a", 0, 0.75, 0.125], ["Pt", "4b", 0, 0.25, 0.375], ["Pt", "8e", 0, 0.25, 0.2103]]}}, "notes_on_the_results": {"notes": ["The crystal lies 45 meV per atom above another structure of this formula, one from Alexandria in space group I4/mmm. That structure has a formation energy of −0.125 eV per atom and 13.9 Å³ per atom, and is listed with 3 atoms in its primitive cell. On its own mesh of k-points, that structure's gap is zero in r²SCAN."]}, "run_times": {"relaxation_and_ground_state": ["The learned potential PET-OMat, first guess at the structure, which DFT may not use (12 atoms): 7 s on 4 vCPUs (Intel Xeon).", "r²SCAN single point, 14 runs (12 atoms): from 10 s (49 k-points, spin-polarised) to 63 s (243 k-points, spin-polarised, light settings) on 4 vCPUs (Intel Xeon), summing to 7.7 min.", "r²SCAN single point, 8 runs (spin-polarised): from 24 s (24 atoms, 100 k-points, light settings) to 2.9 min (24 atoms, 392 k-points) on 16 vCPUs, summing to 9.9 min.", "r²SCAN relaxation, 2 runs (spin-polarised): 10 s (12 atoms, 256 k-points, 4 steps) and 44 s (24 atoms, 128 k-points, 5 steps) on 16 vCPUs (AMD EPYC).", "r²SCAN single point with band energies (12 atoms, 784 k-points, bands at 119 k-points, spin-polarised): 41 s on 16 vCPUs (Intel Xeon).", "r²SCAN single point with density of states (12 atoms, 144 k-points, 1,152-point k-mesh for the density of states, spin-polarised): 38 s on 16 vCPUs (Intel Xeon).", "r²SCAN+SOC single point with density of states (12 atoms, 144 k-points, 1,152-point k-mesh for the density of states): 1.9 min on 16 vCPUs (Intel Xeon).", "Together these used 4.2 vCPU-hours."]}}